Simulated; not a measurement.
{"material": "amorphous Si₀.₇Mg₀.₃O₁.₇ on monolayer MoS₂", "family": "amorphous insulators on monolayer channels", "design": {"channel": "MoS2", "host": "Si", "guest": "Mg", "share": 0.3, "nitrogen": 0}, "what": "one cell of amorphous Si₀.₇Mg₀.₃O₁.₇", "formula": "Mg13O75Si31", "method": "Quenched from the melt with the learned potential PET-MAD, which also gave the vibrations, and relaxed with its cell in r²SCAN (our DFT code). The gap with vibrations is from one snapshot, so its difference from the gap at rest is noisy. A gap is at Γ. It passes over one filled level for every 20 anions, and up to as many empty ones that are spread over fewer than ten atoms. The optical permittivity is from r²SCAN in VASP.", "check_against_measurements": {"summary": "This method failed its check, against 20 barriers for holes by photoemission on MoS₂ and WS₂ of one or more layers. A change of insulator was 1.31 eV off (root mean square), where 0.5 was allowed and predicting no change gives 1.28. The values were 1.0 eV off, and the worst, one each of TiO₂ and ZnO, 2.5 eV. Three changes of channel on silica were 0.95 eV off, against 0.57. Six conduction edges by internal photoemission were from 0.4 eV too low to 1.4 eV too high. These figures are from before hydrogen was tethered to the anions in the melt. The channel's gap, which the barrier for electrons subtracts, is unchecked, as are the density, the permittivity and the bonds.", "properties": {}}, "caveats": ["By our own rule, a cell is partly crystallised if its cations' strongest Bragg peak is over half a perfect crystal's. Glassy ones have 0.15 to 0.4 of it, and some lie between.", "The hybrid's gaps of these glasses can miss those of real films by about 2 eV either way. Silica's is 9.9 eV against a measured 8.9 (Afanas'ev and Stesmans, 2000)."], "quench_ps": 13.8, "partly_crystallised": false, "density_g_cm3": 2.338, "optical_permittivity_zz": 2.221, "gap_ev": {"r2scan": 4.66, "hse06": 5.754, "dielectric_dependent_pbe0": 8.531, "dielectric_dependent_pbe0_with_vibrations": 8.259}, "cations": {"Mg": {"anions_around": 4.231, "median_bond_angstrom": 2.013}, "Si": {"anions_around": 4.032, "median_bond_angstrom": 1.622}}, "largest_force_left_ev_angstrom": 0.037, "structure_from_learned_potential": {"lattice_angstrom": [[11.934, 0.0, 0.0], [0.0, 11.934, 0.0], [0.0, 0.0, 11.934]], "sites_fractional": [["O", 0.6758, 0.1596, 0.4643], ["Si", 0.8042, 0.1756, 0.4132], ["Si", 0.9782, 0.0002, 0.4889], ["Mg", 0.583, 0.1385, 0.3107], ["Si", 0.4081, 0.132, 0.1216], ["O", 0.9495, 0.4612, 0.9333], ["O", 0.7935, 0.2496, 0.2866], ["O", 0.7346, 0.3369, 0.1044], ["O", 0.7377, 0.2561, 0.9043], ["Si", 0.7801, 0.8042, 0.1519], ["O", 0.5817, 0.2963, 0.2721], ["Si", 0.6993, 0.3425, 0.2385], ["O", 0.7958, 0.0551, 0.9729], ["O", 0.7179, 0.2106, 0.6798], ["Si", 0.4744, 0.6016, 0.0926], ["Si", 0.571, 0.7191, 0.4376], ["O", 0.3405, 0.3581, 0.9165], ["Mg", 0.1697, 0.6726, 0.6179], ["O", 0.8918, 0.5126, 0.4782], ["Si", 0.2944, 0.4902, 0.5663], ["O", 0.2646, 0.9848, 0.4026], ["O", 0.9612, 0.3771, 0.3], ["O", 0.66, 0.469, 0.6037], ["O", 0.5289, 0.0813, 0.1547], ["O", 0.5106, 0.1432, 0.612], ["O", 0.6222, 0.8392, 0.4699], ["Si", 0.6483, 0.1313, 0.6033], ["O", 0.2644, 0.7964, 0.6773], ["Si", 0.0746, 0.437, 0.2401], ["O", 0.4305, 0.4867, 0.5839], ["O", 0.1778, 0.3731, 0.3037], ["O", 0.5693, 0.656, 0.5581], ["Si", 0.5475, 0.539, 0.6251], ["O", 0.7347, 0.4703, 0.2708], ["O", 0.8119, 0.8191, 0.0069], ["O", 0.3279, 0.0981, 0.2279], ["O", 0.9893, 0.9572, 0.3606], ["O", 0.4776, 0.0402, 0.3907], ["Mg", 0.2679, 0.1992, 0.9107], ["Si", 0.8557, 0.9387, 0.937], ["O", 0.9286, 0.2518, 0.0094], ["O", 0.9302, 0.1419, 0.8285], ["Si", 0.2101, 0.0782, 0.4845], ["Si", 0.1717, 0.3231, 0.431], ["Si", 0.8475, 0.5078, 0.8562], ["O", 0.4614, 0.775, 0.7806], ["Mg", 0.7689, 0.3499, 0.6351], ["Mg", 0.1404, 0.8691, 0.7608], ["Si", 0.6864, 0.3592, 0.9791], ["O", 0.6014, 0.5841, 0.139], ["O", 0.4129, 0.6902, 0.1714], ["O", 0.0547, 0.3598, 0.4908], ["O", 0.0555, 0.3751, 0.115], ["Mg", 0.7973, 0.5682, 0.5917], ["O", 0.5369, 0.5714, 0.7589], ["O", 0.1242, 0.122, 0.956], ["Si", 0.6947, 0.5951, 0.2375], ["Mg", 0.5251, 0.9155, 0.1337], ["O", 0.213, 0.915, 0.0562], ["O", 0.8322, 0.724, 0.6095], ["O", 0.0376, 0.7581, 0.7069], ["O", 0.6521, 0.729, 0.8669], ["Mg", 0.9273, 0.2505, 0.1821], ["Mg", 0.7499, 0.8667, 0.5743], ["O", 0.4461, 0.7272, 0.3875], ["Si", 0.3235, 0.9382, 0.9864], ["Si", 0.3931, 0.1037, 0.6713], ["O", 0.6593, 0.8473, 0.17], ["O", 0.2705, 0.3662, 0.5121], ["O", 0.297, 0.1161, 0.5776], ["O", 0.44, 0.8799, 0.0074], ["O", 0.2381, 0.751, 0.3041], ["O", 0.9886, 0.9605, 0.9446], ["Si", 0.9621, 0.7674, 0.5944], ["O", 0.8184, 0.873, 0.8215], ["Si", 0.3684, 0.0046, 0.3192], ["Mg", 0.2333, 0.4259, 0.8202], ["O", 0.1227, 0.3367, 0.8978], ["O", 0.4774, 0.6392, 0.9617], ["O", 0.9741, 0.0866, 0.1817], ["O", 0.7331, 0.4736, 0.9234], ["O", 0.2933, 0.9125, 0.8502], ["Si", 0.5278, 0.6764, 0.8433], ["O", 0.3553, 0.1566, 0.7837], ["Mg", 0.0959, 0.0168, 0.0837], ["Mg", 0.5262, 0.9591, 0.5276], ["O", 0.0764, 0.5663, 0.2504], ["Si", 0.8436, 0.178, 0.9258], ["O", 0.0969, 0.0184, 0.7551], ["Si", 0.9334, 0.3952, 0.4381], ["O", 0.5536, 0.3598, 0.9763], ["O", 0.419, 0.9611, 0.6693], ["O", 0.8795, 0.887, 0.1908], ["O", 0.9191, 0.901, 0.5629], ["Si", 0.365, 0.7573, 0.2804], ["O", 0.2344, 0.5138, 0.6887], ["O", 0.4031, 0.89, 0.2514], ["Si", 0.0444, 0.0699, 0.8613], ["O", 0.6514, 0.6521, 0.3514], ["O", 0.1009, 0.0202, 0.5374], ["O", 0.3505, 0.0793, 0.0071], ["O", 0.6662, 0.998, 0.6135], ["Si", 0.7805, 0.7528, 0.8788], ["O", 0.4096, 0.4826, 0.0918], ["O", 0.2401, 0.5879, 0.4916], ["Mg", 0.1344, 0.6553, 0.3739], ["O", 0.8568, 0.6456, 0.8653], ["O", 0.8379, 0.3031, 0.4788], ["Si", 0.4249, 0.3687, 0.0197], ["O", 0.7959, 0.6736, 0.1846], ["O", 0.1745, 0.1886, 0.4153], ["O", 0.8473, 0.4698, 0.7281], ["Si", 0.9052, 0.0001, 0.2629], ["O", 0.7955, 0.0558, 0.321], ["Si", 0.3632, 0.858, 0.7436], ["Si", 0.0223, 0.3577, 0.9816], ["O", 0.3976, 0.2643, 0.102], ["O", 0.9017, 0.1115, 0.4904], ["O", 0.0454, 0.7169, 0.5019]]}, "structure_after_r2scan": {"lattice_angstrom": [[12.016, 0.065, 0.062], [0.065, 11.972, -0.061], [0.062, -0.061, 11.786]], "sites_fractional": [["O", 0.6754, 0.1588, 0.4624], ["Si", 0.8042, 0.1731, 0.4114], ["Si", 0.9781, 0.9995, 0.4928], ["Mg", 0.574, 0.1472, 0.3161], ["Si", 0.4081, 0.1354, 0.1223], ["O", 0.9438, 0.4587, 0.936], ["O", 0.7929, 0.2482, 0.2831], ["O", 0.7205, 0.3331, 0.1015], ["O", 0.7399, 0.2569, 0.8998], ["Si", 0.7802, 0.8047, 0.1531], ["O", 0.5822, 0.303, 0.2825], ["Si", 0.6983, 0.3425, 0.2389], ["O", 0.7967, 0.0559, 0.9743], ["O", 0.7116, 0.2142, 0.6794], ["Si", 0.4768, 0.6022, 0.0906], ["Si", 0.5712, 0.7206, 0.4369], ["O", 0.3329, 0.3575, 0.918], ["Mg", 0.1717, 0.6724, 0.6184], ["O", 0.889, 0.5101, 0.4775], ["Si", 0.2957, 0.4896, 0.5659], ["O", 0.2634, 0.986, 0.4032], ["O", 0.9629, 0.373, 0.2995], ["O", 0.66, 0.4715, 0.5986], ["O", 0.5281, 0.0855, 0.1566], ["O", 0.5091, 0.1412, 0.6082], ["O", 0.6282, 0.8366, 0.4717], ["Si", 0.6466, 0.1321, 0.6026], ["O", 0.266, 0.7956, 0.6768], ["Si", 0.0747, 0.4344, 0.2397], ["O", 0.4307, 0.4845, 0.5824], ["O", 0.1774, 0.3713, 0.3039], ["O", 0.5628, 0.6567, 0.557], ["Si", 0.5462, 0.5389, 0.622], ["O", 0.7385, 0.4698, 0.2661], ["O", 0.8094, 0.8213, 0.0066], ["O", 0.3284, 0.1035, 0.231], ["O", 0.9908, 0.9531, 0.3635], ["O", 0.4762, 0.039, 0.3908], ["Mg", 0.2643, 0.1982, 0.911], ["Si", 0.8561, 0.939, 0.9364], ["O", 0.9258, 0.2514, 0.0125], ["O", 0.9316, 0.1405, 0.8289], ["Si", 0.2078, 0.0794, 0.4869], ["Si", 0.1704, 0.3229, 0.4325], ["Si", 0.8434, 0.5069, 0.8586], ["O", 0.4642, 0.7766, 0.7757], ["Mg", 0.7654, 0.3512, 0.6337], ["Mg", 0.1438, 0.8676, 0.7673], ["Si", 0.6806, 0.3579, 0.9741], ["O", 0.6028, 0.5822, 0.1352], ["O", 0.4149, 0.6901, 0.1723], ["O", 0.0532, 0.3602, 0.4929], ["O", 0.0584, 0.373, 0.1127], ["Mg", 0.7977, 0.5694, 0.5939], ["O", 0.5374, 0.5716, 0.7576], ["O", 0.1221, 0.1216, 0.9601], ["Si", 0.6953, 0.5934, 0.2338], ["Mg", 0.5289, 0.9197, 0.1346], ["O", 0.2183, 0.9129, 0.0555], ["O", 0.8355, 0.7242, 0.6149], ["O", 0.04, 0.7589, 0.7122], ["O", 0.6537, 0.732, 0.8606], ["Mg", 0.9325, 0.244, 0.1854], ["Mg", 0.7527, 0.8672, 0.5781], ["O", 0.4478, 0.7386, 0.3884], ["Si", 0.3285, 0.9398, 0.9864], ["Si", 0.3931, 0.1026, 0.6699], ["O", 0.6609, 0.8504, 0.1752], ["O", 0.2687, 0.3656, 0.5135], ["O", 0.2947, 0.1179, 0.5794], ["O", 0.446, 0.8846, 0.0059], ["O", 0.2397, 0.7516, 0.3054], ["O", 0.9883, 0.9591, 0.9445], ["Si", 0.9645, 0.7673, 0.5993], ["O", 0.8204, 0.8727, 0.8193], ["Si", 0.3671, 0.0067, 0.3194], ["Mg", 0.227, 0.4247, 0.8199], ["O", 0.1158, 0.3327, 0.8917], ["O", 0.4799, 0.6445, 0.9604], ["O", 0.9796, 0.0816, 0.1839], ["O", 0.7282, 0.474, 0.9244], ["O", 0.2977, 0.914, 0.8494], ["Si", 0.5303, 0.6793, 0.8402], ["O", 0.3581, 0.1546, 0.786], ["Mg", 0.1008, 0.0138, 0.0853], ["Mg", 0.5304, 0.9586, 0.5253], ["O", 0.0754, 0.5632, 0.2524], ["Si", 0.8432, 0.178, 0.9265], ["O", 0.1021, 0.0169, 0.7576], ["Si", 0.9325, 0.3927, 0.4385], ["O", 0.5486, 0.3569, 0.9625], ["O", 0.4189, 0.9604, 0.6643], ["O", 0.8811, 0.8839, 0.1915], ["O", 0.9216, 0.9006, 0.5685], ["Si", 0.3655, 0.7612, 0.2803], ["O", 0.2352, 0.5157, 0.6899], ["O", 0.3999, 0.893, 0.2474], ["Si", 0.0447, 0.0689, 0.8635], ["O", 0.6486, 0.6496, 0.3491], ["O", 0.0993, 0.0227, 0.5403], ["O", 0.3494, 0.081, 0.0088], ["O", 0.6675, 0.9997, 0.6138], ["Si", 0.7809, 0.7539, 0.8771], ["O", 0.4124, 0.4844, 0.0874], ["O", 0.2426, 0.5862, 0.4897], ["Mg", 0.1374, 0.6542, 0.373], ["O", 0.855, 0.6442, 0.8688], ["O", 0.8387, 0.3003, 0.4774], ["Si", 0.4235, 0.369, 0.0154], ["O", 0.7943, 0.6733, 0.1813], ["O", 0.1721, 0.1886, 0.4167], ["O", 0.8443, 0.4693, 0.7284], ["Si", 0.9096, 0.9961, 0.2641], ["O", 0.8005, 0.0552, 0.3202], ["Si", 0.3649, 0.8582, 0.7401], ["Si", 0.0183, 0.3554, 0.9807], ["O", 0.4006, 0.2673, 0.1023], ["O", 0.8989, 0.109, 0.4934], ["O", 0.0463, 0.715, 0.5042]]}, "run_times": ["r²SCAN and HSE06 on the channel in our DFT code, 2 runs (3 to 12 atoms): 8 to 30 s each on 16 vCPUs (AMD EPYC, Intel Xeon).", "melt, quench and vibrations of the glass with PET-MAD, 6 runs (119 atoms): 2,478 to 2,575 s each on 4 vCPUs (AMD EPYC).", "r²SCAN relaxation of the glass in our DFT code, 6 runs (119 atoms): 84 to 289 s each on 16 vCPUs (AMD EPYC).", "levels of the glass in our DFT code, once with HSE06 and twice with dielectric-dependent PBE0, 6 runs (119 atoms): 257 to 471 s each on 16 vCPUs (AMD EPYC, Intel Xeon).", "melt and quench of the film with PET-MAD, 16 runs (147 atoms): 1,114 to 2,959 s each on 4 vCPUs (AMD EPYC, Intel Xeon).", "relaxation of the sheet on the film with PET-MAD and D3, 16 runs (183 atoms): 528 to 905 s each on 4 vCPUs (AMD EPYC).", "r²SCAN+rVV10 relaxation of the stack in our DFT code, 16 runs (183 atoms): 61 to 139 s each on 16 vCPUs (AMD EPYC)."]}